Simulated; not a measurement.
{"formula": "TiV4Ga", "space_group": "Cmmm", "property": "electric field gradients and quadrupole couplings", "method": {"name": "r²SCAN", "program": "dft", "known_error": "In our tests on 74 crystals, none a known magnet or with a U, 83 quadrupole couplings lay typically 10% from the measured ones, but small ones can be far off, and in four salts with nearly degenerate d orbitals Fe's Mössbauer splittings were mostly 1.6 to 3 times too large."}, "notes": ["The gradients are for atoms at rest. Vzz is the tensor's principal value of largest size. A coupling is the size of eQVzz/h, for the isotope's tabulated quadrupole moment Q (Stone, IAEA, INDC(NDS)-0833, 2021). A site's number counts its element's sites in the structure's order.", "The gradients are those of the magnetic state, whose order, uneven filling of the orbitals or slight distortion can give a site a gradient or an asymmetry that the structure's symmetry forbids. Where it makes a site's atoms differ, the largest is given. An NQR line leaves out the hyperfine field of that order, which would split it.", "The remaining notes are on the crystal's structure and ground state.", "r²SCAN can give a metal moments that are too large, or that the real one lacks, and can choose the wrong order."], "caution": "Some of these results are doubtful; see the notes after them.", "values": {"sites": {"Ti": {"Vzz_1e21_V_per_m2": -5.81, "asymmetry": 0.06, "isotope": "49Ti", "quadrupole_coupling_size_MHz": 34.7, "highest_NQR_line_MHz": 7.43}, "V1": {"Vzz_1e21_V_per_m2": -0.44, "asymmetry": 0.09, "isotope": "51V", "quadrupole_coupling_size_MHz": 0.555, "highest_NQR_line_MHz": 0.119}, "V2": {"Vzz_1e21_V_per_m2": 2.67, "asymmetry": 0.16, "isotope": "51V", "quadrupole_coupling_size_MHz": 3.35, "highest_NQR_line_MHz": 0.716}, "Ga": {"Vzz_1e21_V_per_m2": -1.42, "asymmetry": 0.03, "Vzz_axis": "along b (towards a neighbouring V)", "isotope": "69Ga", "quadrupole_coupling_size_MHz": 5.86, "highest_NQR_line_MHz": 2.93}}}, "structure": {"cell": {"a": 4.419, "b": 9.009, "c": 4.378}, "sites": [["Ti", "2a", 0, 0, 0], ["V", "4i", 0, 0.3199, 0], ["V", "4j", 0, 0.1776, 0.5], ["Ga", "2c", 0.5, 0, 0.5]], "relaxed_in": "r²SCAN", "starting_structure": "a calculated one from the Alexandria database"}, "ground_state": {"method": "r²SCAN", "program": "dft", "energy_above_hull_meV_per_atom": 73, "magnetic_order": "antiferromagnetic"}, "notes_on_the_results": {"notes": ["By Löwdin's projections, Ga's p orbital along the axis of Vzz holds 0.99 electrons, and the two across it 1.00 each on average. These counts move charge from anions to cations, so they compare only between sites with like neighbours, and to about 0.03 electron. In our tests an imbalance of under 0.2 electron followed the gradient poorly.", "At Ti, V1 and V2, a coarser mesh of k-points may change the gradient by up to a quarter, or by 0.04 × 10²¹ V/m² where it is small."]}, "run_times": {"this_property": ["r²SCAN single point with electric field gradients, 2 runs (6 atoms, spin-polarised): 94 s (2,000 k-points) and 3.1 min (4,704 k-points) on 16 vCPUs (AMD EPYC).", "r²SCAN single point (6 atoms, 1,024 k-points, spin-polarised): 2.7 min on 4 vCPUs (AMD EPYC).", "Together these used 86 vCPU-minutes."]}}